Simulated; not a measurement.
{"formula": "Zn2P2S7", "space_group": "C2", "property": "elastic stiffness", "method": {"name": "r²SCAN, from the stresses under strains of about 1% with the atoms relaxed, at 0 K", "program": "dft", "known_error": "In our tests of r²SCAN on semiconductors and insulators without moments, the bulk modulus was typically 6% from the measured one (167 crystals), and the shear modulus 4%, mostly too high (57)."}, "notes": ["The constants are the independent ones, in Voigt's notation, with x along a and y in the plane of a and b.", "The first three moduli are a polycrystal's, as Hill's means of Reuss's and Voigt's bounds, and they give the sound speeds and the Debye temperature. The hydrostatic bulk modulus is a single crystal's, in the limit of zero pressure. The minimum conductivity is Cahill's estimate of what vibrations alone would carry in the same solid fully disordered, at high temperature, and isn't the crystal's.", "An elastically stable crystal can still have unstable vibrations.", "The remaining notes are on the crystal's structure and ground state.", "The gap in r²SCAN is typically 20 to 30% too narrow, by our tests."], "caution": "Some of these results are doubtful; see the notes after them.", "structure": {"cell": {"a": 10.647, "b": 5.617, "c": 8.294, "beta": 105.78}, "sites": [["Zn", "4c", 0.2048, 0, 0.6484], ["P", "4c", 0.0771, 0.9723, 0.2096], ["S", "2a", 0, 0.204, 0], ["S", "4c", 0.0525, 0.7617, 0.7252], ["S", "4c", 0.1356, 0.2301, 0.3968], ["S", "4c", 0.2201, 0.789, 0.1506]], "relaxed_in": "r²SCAN", "starting_structure": "a calculated one from the Open Quantum Materials Database"}, "values": {"bulk_modulus_GPa": 30.9, "shear_modulus_GPa": 19.7, "young_modulus_GPa": 48.6, "poisson_ratio": 0.24, "elastically_stable": true, "elastic_constants_GPa": {"C11": 65.2, "C12": 23.0, "C13": 9.6, "C22": 48.0, "C23": 11.0, "C33": 95.1, "C44": 15.9, "C55": 16.5, "C66": 27.6, "C15": -7.1, "C25": 7.5, "C35": 16.6, "C46": 2.8}, "density_g_per_cm3": 2.9, "hydrostatic_bulk_modulus_GPa": 28.9, "bulk_modulus_bounds_GPa": [28.9, 32.8], "shear_modulus_bounds_GPa": [16.3, 23.0], "universal_anisotropy_index": 2.2, "bulk_over_shear_modulus": 1.57, "young_moduli_along_x_y_z_GPa": [43.9, 33.3, 73.5], "linear_compressibilities_along_x_y_z_per_TPa": [5.42, 18.4, 10.8], "longitudinal_sound_speed_km_per_s": 4.43, "transverse_sound_speed_km_per_s": 2.6, "mean_sound_speed_km_per_s": 2.88, "debye_temperature_K": 308, "minimum_lattice_thermal_conductivity_W_per_m_K": 0.69}, "ground_state": {"method": "r²SCAN", "program": "dft", "energy_above_hull_meV_per_atom": 9, "magnetic_order": "none"}, "notes_on_the_results": {"notes": ["The crystal is so anisotropic that its polycrystal's shear modulus, and what follows from that, is only a rough guide."]}, "run_times": {"this_property": ["r²SCAN relaxation in a fixed cell for the elastic constants, 9 runs (11 atoms, 75 k-points): from 13 s (4 steps) to 52 s (7 steps) on 16 vCPUs (AMD EPYC), summing to 3.4 min."]}}